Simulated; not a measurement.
{"formula": "KMgPaTe3", "space_group": "P2_1/m", "property": "electric field gradients and quadrupole couplings", "method": {"name": "r²SCAN+rVV10", "program": "dft", "known_error": "In our tests on 74 crystals, none a known magnet or with a U, 83 quadrupole couplings lay typically 10% from the measured ones, but small ones can be far off, and in four salts with nearly degenerate d orbitals Fe's Mössbauer splittings were mostly 1.6 to 3 times too large."}, "notes": ["The gradients are for atoms at rest. Vzz is the tensor's principal value of largest size. A coupling is the size of eQVzz/h, for the isotope's tabulated quadrupole moment Q (Stone, IAEA, INDC(NDS)-0833, 2021). A site's number counts its element's sites in the structure's order.", "Spin–orbit coupling is left out, which can move the gradients at and beside Pa and Te. In our tests it moved some heavy elements' by next to nothing, and Bi's in Bi₂Se₃ by over half.", "The remaining notes are on the crystal's structure and ground state.", "A partly filled 5f shell has several states in r²SCAN, and a calculation can end in one that is up to 0.1 eV per atom above the lowest, with another gap and another ranking of the magnetic orders.", "Spin–orbit coupling, which is left out, splits the 5f bands of protactinium, and may change the band gap markedly.", "r²SCAN+rVV10 can choose the wrong magnetic order, or give one to a crystal that really has none."], "caution": "Some of these results are doubtful; see the notes after them.", "structure": {"cell": {"a": 9.618, "b": 4.428, "c": 10.421, "beta": 108.53}, "sites": [["K", "2e", 0.1923, 0.25, 0.2395], ["Mg", "2e", 0.0878, 0.25, 0.6106], ["Pa", "2e", 0.6396, 0.25, 0.1162], ["Te", "2e", 0.1208, 0.25, 0.8803], ["Te", "2e", 0.5473, 0.25, 0.8043], ["Te", "2e", 0.782, 0.25, 0.4643]], "relaxed_in": "r²SCAN+rVV10", "starting_structure": "a calculated one from the Alexandria database"}, "values": {"sites": {"K": {"Vzz_1e21_V_per_m2": 0.51, "asymmetry": 0.41, "isotope": "39K", "quadrupole_coupling_size_MHz": 0.748, "highest_NQR_line_MHz": 0.384}, "Mg": {"Vzz_1e21_V_per_m2": -0.51, "asymmetry": 0.95, "isotope": "25Mg", "quadrupole_coupling_size_MHz": 2.44, "highest_NQR_line_MHz": 0.651}, "Pa": {"Vzz_1e21_V_per_m2": null}, "Te1": {"Vzz_1e21_V_per_m2": 8.92, "asymmetry": 0.19}, "Te2": {"Vzz_1e21_V_per_m2": -1.97, "asymmetry": 0.49}, "Te3": {"Vzz_1e21_V_per_m2": 4.17, "asymmetry": 0.49}}}, "ground_state": {"method": "r²SCAN+rVV10", "program": "dft", "energy_above_hull_meV_per_atom": null, "magnetic_order": "antiferromagnetic", "kind_of_order_is_decided_in_this_method": false}, "notes_on_the_results": {"notes": ["In 10²¹ V/m², Vzz comes out as +18.6 (asymmetry 0.62) at Pa. That isn't given as a value, since the f shell may be partly filled, and this calculation can't be relied on for which of its orbitals are filled.", "The gradients are those of the magnetic state, whose order, uneven filling of the orbitals or slight distortion can give a site a gradient or an asymmetry that the structure's symmetry forbids. Where it makes a site's atoms differ, the largest is given. Vzz runs from ±0.44 to 0.51 at Mg, from +0.43 to +0.51 at K, from +14.1 to +18.6 at Pa, from +8.41 to +8.92 at Te1, from −1.97 to +1.38 at Te2 and from +3.82 to +4.17 at Te3. An NQR line leaves out the hyperfine field of that order, which would split it.", "Where the asymmetry is near 1, Vzz's sign and axis say little.", "The remaining notes are on the crystal's structure and ground state.", "The ground state's moments on protactinium are the spins alone, without the orbital moments that spin–orbit coupling brings. The real moments on protactinium, and their order, may be quite different, or they may vanish.", "The magnetic order is undecided, since the lowest states are too close to rank with confidence.", "An order of the f orbitals shifts atoms by up to 0.02 Å, which is averaged out in the structure that is given.", "In r²SCAN+rVV10, a gap as narrow as this crystal's is often half the real one, or less.", "The f electrons can settle in several states here, and a plain start needn't reach the lowest. So after a first relaxation and search of the magnetic orders, the DFT code searched for it, on coarse settings and with no symmetry imposed. The r²SCAN+rVV10 structure and order were then found again, starting from that search's orbitals, which may have less symmetry than the structure that is given. A lower state may still exist, as in a larger cell. The crystal isn't compared with competing phases, since their orbitals weren't searched in that way. The ground state wasn't run with spin–orbit coupling, since such a run can't be started from chosen orbitals here."]}, "run_times": {"this_property": ["r²SCAN+rVV10 single point with electric field gradients (24 atoms, 56 k-points, spin-polarised): 9.3 min on 16 vCPUs (Intel Xeon)."]}}